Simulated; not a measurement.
{"formula": "CdSb2O6", "space_group": "P-31m", "property": "spin–orbit splittings at the band edges", "method": {"name": "r²SCAN with spin–orbit coupling", "program": "dft", "known_error": "In our tests on 11 semiconductors with no atom heavier than tellurium, r²SCAN's split-off energies were typically 5% under the measured ones (in Carrier and Wei, arXiv:cond-mat/0403409), while its gaps are usually too narrow, and its spin splittings have had only one test against measurement (Sakano et al., arXiv:1205.3005)."}, "notes": ["The bands, and so the gap, were made self-consistent with spin–orbit coupling, with no atom moved.", "The crystal has an inversion, which with time reversal keeps every level twofold, so no band's spins are split.", "Coordinates of k are in the reciprocal axes of the conventional cell.", "The remaining notes are on the crystal's structure and ground state.", "The gap of an oxide of Zn, Cd, In or tetravalent Sn in r²SCAN is often half the real one."], "values": {"r²SCAN_gap_without_the_coupling_eV": 2.42, "r²SCAN_gap_with_the_coupling_eV": 2.43, "valence_top_at": "near k = (0.33, 0.33, 0.33)", "conduction_bottom_at": "Γ", "valence_spin_splitting_meV": 0, "valence_spin_splitting_coefficient_α_eV_Å": 0, "conduction_spin_splitting_meV": 0, "conduction_spin_splitting_coefficient_α_eV_Å": 0}, "measured": ["Measured: band gap 3.48 eV (powder, diffuse reflectance).", "Measured: optical gap 3.48 eV (at an unstated temperature, from a diffuse-reflectance Tauc plot, on a powder)."], "structure": {"cell": {"a": 5.26, "c": 4.827}, "sites": [["Cd", "1a", 0, 0, 0], ["Sb", "2d", "1/3", "2/3", 0.5], ["O", "6k", 0.3657, 0, 0.2764]], "relaxed_in": "r²SCAN", "starting_structure": "a calculated one from the Materials Project"}, "ground_state": {"method": "r²SCAN", "program": "dft", "energy_above_hull_meV_per_atom": 0, "magnetic_order": "none"}, "notes_on_the_results": {"notes": ["Without the coupling, neither edge is a threefold level that lies clear of the other bands, so no split-off energy is given."]}, "run_times": {"this_property": ["r²SCAN+SOC single point with band energies (9 atoms, 96 k-points, with a search for the band edges over many further k-points): 8 s on 16 vCPUs (AMD EPYC)."]}}